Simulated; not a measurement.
{"formula": "MnH2Br4", "space_group": "P-1", "property": "magnetic ground state among collinear orders", "method": {"name": "r²SCAN+U+rVV10 (U = 1.7 eV on Mn)", "program": "dft", "known_error": "On oxides and halides with a U in our tests, it told rightly whether a magnet has a net moment or is an antiferromagnet in 158 of 184, missed measured ordered moments by 0.3 μB on average, and gave an order to 10 of 11 that really have none. Its competing phases and elements may have used any of our builds. Put on one zero, their energies agreed within 0.13 meV per atom in nine of ten, but about one magnetic run in fifty ended in another state."}, "notes": ["The moments are spins alone, and a site's is that within a sphere whose radius is about 0.4 of its atom's shortest bond.", "A label such as Br2 counts that element's sites, in the structure's order.", "In our tests on five chlorides and bromides, the gap in r²SCAN with a U was up to 1.5 eV too narrow."], "caution": "Some of these results are doubtful; see the notes after them.", "values": {"magnetic_order": "antiferromagnetic", "kind_of_order_is_decided_in_this_method": true, "net_moment_μB_per_formula_unit": 0.0, "site_moments_μB": {"Mn": [4.54, -4.54], "Br2": [0.03, -0.03]}, "list_of_orders": [{"order": "the ground state's order (spins opposed in none of the Mn–Mn pairs at 3.85 Å, all at 6.18 Å and all at 6.91 Å)", "energy_meV_per_magnetic_atom": -0.9}, {"order": "spins opposed in none of the Mn–Mn pairs at 3.85 Å, all at 6.18 Å and none at 6.91 Å", "energy_meV_per_magnetic_atom": -0.8}, {"order": "spins opposed in none of the Mn–Mn pairs at 3.85 Å, none at 6.18 Å and all at 6.91 Å", "energy_meV_per_magnetic_atom": -0.5}, {"order": "parallel spins", "energy_meV_per_magnetic_atom": 0}, {"order": "spins opposed in all of the Mn–Mn pairs at 3.85 Å, none at 6.18 Å and none at 6.91 Å", "energy_meV_per_magnetic_atom": 3.6}]}, "structure": {"cell": {"a": 3.855, "b": 6.179, "c": 6.91, "alpha": 87.5, "beta": 89.78, "gamma": 94.03}, "sites": [["Mn", "1a", 0, 0, 0], ["H", "2i", 0.2134, 0.4416, 0.2512], ["Br", "2i", -0.0014, 0.2524, 0.3292], ["Br", "2i", 0.5265, 0.2376, 0.8346]], "relaxed_in": "r²SCAN+U+rVV10 (U = 1.7 eV on Mn)", "starting_structure": "a calculated one from the Alexandria database"}, "ground_state": {"method": "r²SCAN+U+rVV10", "program": "dft", "energy_above_hull_meV_per_atom": 29}, "notes_on_the_results": {"notes": ["By their coarse meshes of k-points, the list's energies can be several meV off.", "The crystal's relaxation moved far from the starting structure.", "Spins are parallel out to 3.85 Å, and opposed in all of the Mn–Mn pairs at 6.18 Å and in all at 6.91 Å. The spins form alternating (011) layers, 4.7 Å apart.", "This is the lowest state found from 13 collinear starts. The list's distances and energies, per Mn, are from rougher runs with fewer k-points, on the structure relaxed from parallel spins. With the full k-points, and relaxed only where that promised a gain, this state lies 0.9 meV per Mn below parallel spins. Relaxing this order promised next to no gain, so its structure is the one to which the parallel start relaxed. The list leaves out further states, from +0.9 up."]}}